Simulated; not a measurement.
{"formula": "K2AgAuCl6", "space_group": "C2/m", "property": "effective masses", "method": {"name": "r²SCAN+rVV10 without spin–orbit coupling or phonons, as the bare bands' conductivity masses, averaged over each edge's carriers at 300 K", "program": "The DFT code and BoltzTraP2 26.3.1", "known_error": "We have no test on the edges of a gap that may lie between d levels, whose masses depend strongly on the functional."}, "notes": ["A carrier's mass is the harmonic mean over directions.", "The distance to the next band is the least at one k-point, among the states within 0.1 eV of the edge.", "Spin–orbit coupling on its heavy atoms can change the masses markedly.", "Coordinates of k are in the reciprocal axes of the conventional cell.", "The remaining notes are on the crystal's structure and ground state.", "r²SCAN+rVV10 puts Cu's and Ag's filled d levels too high, so such a compound's gap is typically 1 to 2 eV too narrow, and can close."], "caution": "Some of these results are doubtful; see the notes after them.", "values": {"electron_mass_mₑ": 0.45, "electron_masses_by_direction_mₑ": {"along b": 0.23, "at 2° from a": 0.46, "at 2° from the normal to the ab plane": 33}, "electron_density_of_states_mass_mₑ": 2.1, "effective_density_of_conduction_states_at_300_K_per_cm3": 7.5e+19, "conduction_bottom_at": "zone-boundary point k = (0.5, 0.5, −0.5)", "distance_to_the_next_conduction_band_eV": 3.55, "hole_mass_mₑ": 0.7, "hole_masses_by_direction_mₑ": {"at 14° from the normal to the ab plane": 0.46, "along b": 0.64, "at 14° from a": 2.0}, "hole_density_of_states_mass_mₑ": 2.0, "effective_density_of_valence_states_at_300_K_per_cm3": 6.9e+19, "valence_top_at": "near k = (0, 0.25, 0)", "distance_to_the_next_valence_band_eV": 1.18}, "structure": {"cell": {"a": 9.841, "b": 10.106, "c": 6.981, "beta": 129.9}, "sites": [["K", "4g", 0, 0.2489, 0], ["Ag", "2c", 0, 0, 0.5], ["Au", "2d", 0, 0.5, 0.5], ["Cl", "4h", 0, 0.2676, 0.5], ["Cl", "4i", 0.1709, 0, 0.9472], ["Cl", "4i", 0.3264, 0, 0.6198]], "relaxed_in": "r²SCAN+rVV10", "starting_structure": "a calculated one from the Alexandria database"}, "ground_state": {"method": "r²SCAN+rVV10", "program": "dft", "energy_above_hull_meV_per_atom": 7, "magnetic_order": "none"}, "notes_on_the_results": {"notes": ["The gap of these bands, 0.41 eV, is well under HSE06's with spin–orbit coupling, 1.02, so a light band's mass is probably too light."]}, "run_times": {"this_property": ["r²SCAN+rVV10 single point with band energies, 6 runs (10 atoms, 90 k-points): from 10 s (bands at 63 k-points) to 38 s (bands at 320 k-points) on 16 vCPUs (Intel Xeon), summing to 2.0 min.", "r²SCAN+rVV10 single point with band energies (10 atoms, 90 k-points, bands at 1 k-point): 16 s on 4 vCPUs (Intel Xeon).", "BoltzTraP2, band interpolation and Boltzmann transport (10 atoms, 2 bands, 668 irreducible k-points): 31 s on 4 vCPUs (AMD EPYC).", "Together these used 35 vCPU-minutes."]}}